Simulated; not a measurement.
{"formula": "TiRuIrGa", "space_group": "F-43m", "property": "Seebeck coefficient against doping and temperature", "of": {"carriers": "holes"}, "method": {"name": "Boltzmann equation at a constant relaxation time, on HSE06's bands with spin–orbit coupling, as our own script fitted them to its levels and r²SCAN's", "program": "The DFT code and BoltzTraP2 26.3.1", "known_error": "In our tests on five undoped semimetals at 300 K, it had the wrong sign in two, and missed the measured coefficients by 8 to 79 μV/K, while it gave another, Fe₂VAl, a false gap of about 1 eV. In later tests with the DFT code on ScAs and WSi₂, whose bands overlap by over 1 eV, it had the right signs, and missed their small coefficients by up to 7 μV/K. In our tests on 16 doped crystals with gaps under 1 eV in r²SCAN, it missed 66 measured coefficients by 20 μV/K in the median, and nine in ten by under 70."}, "notes": ["BoltzTraP2 interpolated the bands from 235 k-points that symmetry leaves distinct, and misses further points near the edges by about 2 meV.", "In an intermetallic compound of a transition metal, HSE06 can make the gap far too wide.", "The undoped values hang on the gap, and the coefficient above all on the assumption that electrons and holes have the same relaxation time. At 300 K they hold only for a perfect crystal, since a real one's defects can outnumber so few carriers. At 300 K the coefficient can be tens of μV/K off, since the sums count no state over 18 kT from the Fermi level.", "Each mass is that of one parabolic band with as many holes and the same conductivity or Seebeck coefficient. Those are of the holes alone, and count the undoped crystal's own among them.", "While one sign of carrier conducts, the coefficient depends on how the relaxation time changes with energy, and not on its length. The second set of values has scattering in proportion to the density of states, which in doped crystals missed measurements by more, nearly always falling short, and sometimes had the wrong sign.", "Doping only moves the Fermi level in the static crystal's bands, which is crude at 10²¹ per cm³. Phonon drag and polarons are left out, and whether the crystal can be so doped or so heated isn't calculated.", "The remaining notes are on the crystal's structure and ground state.", "The ground state's two gaps alone don't show whether spin–orbit coupling has inverted the bands.", "In an intermetallic compound, boride, carbide or silicide of a transition metal, the gap in r²SCAN can be too wide as well as too narrow."], "caution": "Some of these results are doubtful; see the notes after them.", "values": {"net_doping_per_cm3": [1e+18, 1e+19, 1e+20, 1e+21], "seebeck_coefficient_microvolt_per_K": {"300 K": [390, 202, 71, null], "600 K": [327, 294, 130, null], "900 K": [150, 239, 174, null]}, "seebeck_coefficient_with_scattering_by_density_of_states_microvolt_per_K": {"300 K": [340, 153, 38, null], "600 K": [394, 236, 81, null], "900 K": [294, 258, 117, null]}, "conductivity_over_relaxation_time_1e18_per_ohm_m_s": {"300 K": [0.095, 0.95, 9.5, null], "600 K": [0.15, 0.95, 9.4, null], "900 K": [1.0, 1.5, 9.3, null]}, "undoped_seebeck_coefficient_microvolt_per_K": {"300 K": 288, "600 K": 158, "900 K": 133}, "undoped_seebeck_coefficient_with_scattering_by_density_of_states_microvolt_per_K": {"300 K": 855, "600 K": 433, "900 K": 298}, "undoped_conductivity_over_relaxation_time_1e18_per_ohm_m_s": {"300 K": 0.00025, "600 K": 0.1, "900 K": 0.98}, "undoped_carriers_of_each_sign_per_cm3": {"300 K": 1800000000000000.0, "600 K": 8e+17, "900 K": 7.9e+18}, "fermi_level_below_the_valence_band_top_eV": {"300 K": [-0.05, 0.02, 0.16, null], "600 K": [-0.14, -0.04, 0.14, null], "900 K": [-0.13, -0.08, 0.12, null]}, "conductivity_mass_in_electron_masses": {"300 K": [0.3, 0.3, 0.3, null], "600 K": [0.3, 0.3, 0.3, null], "900 K": [0.3, 0.3, 0.3, null]}, "seebeck_mass_in_electron_masses": {"300 K": [0.45, 0.45, 0.52, null], "600 K": [0.49, 0.5, 0.54, null], "900 K": [0.53, 0.53, 0.56, null]}, "highest_power_factor_over_relaxation_time_1e10_W_per_m_K2_s": {"300 K": 4.9, "600 K": 16, "900 K": 31}, "doping_at_that_power_factor_per_cm3": {"300 K": 6e+19, "600 K": 2e+20, "900 K": 2e+20}, "seebeck_coefficient_at_that_power_factor_microvolt_per_K": {"300 K": 92, "600 K": 100, "900 K": 120}, "with_a_coefficient_of_at_least_100_microvolt_per_K": {"highest_power_factor_over_relaxation_time_1e10_W_per_m_K2_s": {"300 K": 4.8}, "doping_at_that_power_factor_per_cm3": {"300 K": 5e+19}, "seebeck_coefficient_at_that_power_factor_microvolt_per_K": {"300 K": 101}}, "gap_of_these_bands_eV": 0.52}, "structure": {"cell": {"a": 6.073}, "sites": [["Ti", "4a", 0, 0, 0], ["Ru", "4c", 0.25, 0.25, 0.25], ["Ir", "4d", 0.75, 0.75, 0.75], ["Ga", "4b", 0.5, 0.5, 0.5]], "relaxed_in": "r²SCAN", "starting_structure": "a calculated one from the Open Quantum Materials Database"}, "ground_state": {"method": "r²SCAN", "program": "dft", "energy_above_hull_meV_per_atom": 0, "magnetic_order": "none"}, "notes_on_the_results": {"notes": ["The bands are r²SCAN's, corrected by a fit to HSE06's own levels at 55 k-points. Near the edges the fit misses a point that is left out of it by about 5 meV, on average.", "The bands have a gap of 0.52 eV, against a gap of 0.06 eV in r²SCAN with spin–orbit coupling.", "Within 0.3 eV of their top, the valence bands have maxima at a point near k = (0.02, 0.02, 0.01) (one valley, in one spin–orbit branch), at a point near k = (0.03, 0, 0) (6 valleys, in one spin–orbit branch, 0.01 eV lower) and at Γ (one valley, 0.14 eV lower). Here k is in the reciprocal axes of the conventional cell. Valleys with a barrier of under 15 meV between them count as one. Where the coupling parts the spins, a valley that is named for a point may lie beside it.", "The undoped crystal's own electrons and holes change the coefficient by 10 μV/K or more up to 10¹⁸ per cm³ at 600 K and up to 10¹⁹ at 900 K, and the second set's often at heavier doping and lower temperature too. Those values hang on the gap, and on giving electrons and holes the same relaxation time.", "A null Seebeck coefficient at one doping is where the Fermi level would lie over 0.5 eV beyond the gap, which wasn't calculated.", "The highest power factor is sought among the dopings of 10¹⁷ to 10²¹ per cm³ that give the coefficient the carriers' own sign, and leave the Fermi level within 0.5 eV of the gap. At 300 K its coefficient is under 100 μV/K in size, so the carriers' own conduction of heat would leave a poor thermoelectric."]}, "run_times": {"this_property": ["r²SCAN+SOC single point with band energies, 7 runs (4 atoms, 1,024 k-points): from 12 s (bands at 7 k-points) to 30 s (bands at 105 k-points) on 4 vCPUs (AMD EPYC), summing to 2.3 min.", "Gaussian-process model of a hybrid's correction to the bands, 3 runs: 1 to 2 s each on 4 vCPUs (Intel Xeon), summing to 5 s.", "HSE06+SOC single point with band energies, 2 runs (4 atoms, 5×5×5 k-mesh, light settings): 32 s (bands at 20 k-points) and 34 s (bands at 25 k-points) on 16 vCPUs (AMD EPYC).", "BoltzTraP2, band interpolation and Boltzmann transport (4 atoms, 14 bands, 235 irreducible k-points): 25 s on 4 vCPUs (AMD EPYC).", "BoltzTraP2, band interpolation and search for valleys (4 atoms, 14 bands, 235 irreducible k-points): 29 s on 4 vCPUs (AMD EPYC).", "Together these used 31 vCPU-minutes."]}}